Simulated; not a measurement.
{"formula": "IrSbSe4", "space_group": "C2/m", "property": "Bader charges", "method": {"name": "r²SCAN+rVV10, with Bader's analysis of the density", "program": "our DFT code", "known_error": "In our tests on over 100 crystals, our DFT code's and VASP's mean charges of an element differed by 0.01 e in the median, and by about 0.3 e at most, in perchlorates, where our DFT code's match a calculation with all the electrons."}, "notes": ["Sites are numbered by element in the order of the structure's list, and are given only where an element's atoms differ by 0.05 e or more.", "A Bader charge is not an oxidation state: in a salt it's usually smaller, and in an alloy it also counts how the atoms share the space.", "Our own script averages the atoms' charges, and gives any maximum of the density on a bond between two like atoms of a non-metal or metalloid to those atoms.", "The values leave out spin–orbit coupling.", "The remaining notes are on the crystal's structure and ground state.", "Without spin–orbit coupling, a narrow gap in r²SCAN+rVV10 of a compound of Sb, Te, Hg or Tl can be too wide as well as too narrow."], "values": {"mean_charges_e": {"Ir": 0.3, "Sb": 1.18, "Se": -0.37}, "charges_of_unlike_sites_e": {"Se1": -0.44, "Se2": -0.3}, "mean_basin_volumes_Å3": {"Ir": 17.4, "Sb": 18.6, "Se": 26.8}}, "structure": {"cell": {"a": 13.192, "b": 3.764, "c": 6.516, "beta": 117.69}, "sites": [["Ir", "2a", 0, 0, 0], ["Sb", "2d", 0, 0.5, 0.5], ["Se", "4i", 0.1271, 0, 0.8128], ["Se", "4i", 0.3846, 0, 0.742]], "relaxed_in": "r²SCAN+rVV10", "starting_structure": "a calculated one from the Alexandria database"}, "ground_state": {"method": "r²SCAN+rVV10", "program": "our DFT code", "energy_above_hull_meV_per_atom": 0, "magnetic_order": "none"}, "run_times": {"this_property": ["Our DFT code, r²SCAN+rVV10 single point with Bader charges (6 atoms, 288 k-points): 23 s on 4 vCPUs (AMD EPYC)."]}}